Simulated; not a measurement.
{"formula": "Si5O(PO4)6", "space_group": "R-3", "property": "point defect", "of": {"defect": "interstitial Cu"}, "method": {"name": "HSE06 supercell at one k-point, with the atoms held where r²SCAN left them after a search in PBEsol, and corrected for its size", "program": "VASP 6.6.1, with our DFT code for the band gap and the permittivities, and pydefect 0.10.1 for the correction", "known_error": "Twelve levels of V to Ni in five semiconductors, none an oxide or halide, lay 0.2 eV too near the valence band on average and up to 0.75."}, "notes": ["Charges from +3 to −1 were calculated, in a supercell of 108 atoms whose images lie 9.3 Å apart. There, at one mean-value k-point, away from Γ, VASP relaxed eleven defect structures with PBEsol, and then, with r²SCAN, the best at each charge that the defect held. A relaxation stops, often at its first step in the second functional, once it is predicted to gain under 4 meV more in the first or 8 meV in the second, and that gain is counted. One that runs out of steps may have up to 50 meV left. The size correction (after Kumagai and Oba) uses a static permittivity of 5.0 to 5.4 by axis.", "VASP then ran HSE06 on four of the defect's structures and on the perfect cell, with the atoms held. Those are the states that were stable in r²SCAN or might become so, with any other spin that lay lowest in PBEsol but that neither of the two could hold, and the hybrid hasn't tested any other charge. The valence-band top is the perfect cell's highest level, moved by r²SCAN's step from its k-point to the true top, and the gap of 7.8 eV is HSE06's by our DFT code.", "Where Cu has a partly filled d or f shell, its levels are less sure, since its structures and spins come from semilocal functionals, and a hybrid too can misplace such a shell.", "Each charge's spin was chosen at a k-point that splits degenerate levels, and in PBEsol unless another came close there, so a higher one may be the true one. Only its likeliest places were calculated, so a lower one may have been missed. Only the nearest neighbours are listed, so longer bonds may be left out.", "The remaining notes are on the crystal's structure and ground state.", "The gap in r²SCAN is typically 20 to 30% too narrow, by our tests."], "caution": "Some of these results are doubtful; see the notes after them.", "values": {"host_band_gap_eV": 7.84, "stable_charges": [2, 1, -1], "further_charges_may_be_stable": true, "transition_levels": [{"charges": "+2/+1", "above_valence_band_eV": 0.66, "below_conduction_band_eV": 7.19}, {"charges": "+1/-1", "above_valence_band_eV": 5.31, "below_conduction_band_eV": 2.54}]}, "structure": {"cell": {"a": 7.868, "c": 24.196}, "sites": [["Si", "3a", 0, 0, 0], ["Si", "6c", 0, 0, 0.1799], ["Si", "6c", 0, 0, 0.4342], ["P", "18f", 0.0191, 0.2856, 0.9075], ["O", "3b", 0, 0, 0.5], ["O", "18f", 0.0206, 0.8188, 0.4101], ["O", "18f", 0.0647, 0.2092, 0.9593], ["O", "18f", 0.0804, 0.8742, 0.7783], ["O", "18f", 0.0828, 0.87, 0.1374]], "relaxed_in": "r²SCAN", "starting_structure": "a calculated one from the Materials Project"}, "ground_state": {"method": "r²SCAN", "program": "our DFT code", "energy_above_hull_meV_per_atom": 0, "magnetic_order": "none"}, "notes_on_the_results": {"notes": ["As the Fermi level rises through the gap, the defect's charge goes from +2 to +1, then −1. (+2/+1) lies 0.66 eV above the valence-band top and 7.19 eV below the conduction-band bottom. (+1/−1) lies 5.31 eV above the valence-band top and 2.54 eV below the conduction-band bottom. It takes more than one electron at once, but there the charge 0 lies 0.06 eV higher, so near that a negative U isn't shown.", "Counting from the valence-band top, the study from r²SCAN's energies, in the same gap, has (+2/+1) at 0.90 eV; (+1/−1) at 5.22 eV.", "At a charge of +1, it has 3 O at 2.03 to 2.16 Å. At a charge of +2, with one unpaired electron and 75% of the atoms' spin on one Cu, it has 3 O at 1.92 to 2.09 Å. At a charge of −1, it has 1 Si at 2.25 Å and 3 O at 2.69 to 2.72 Å.", "In the study in r²SCAN, the last hole at a charge of +2 is bound hardly more deeply, if at all, than one that traps itself in the perfect crystal, which gains 0.84 eV with its self-interaction avoided. So it may belong or pass to the host, and that charge may not be stable. HSE06 often makes so wide a gap too narrow, by a few tenths of an eV or, in the widest, by over 2 eV, so levels may lie further from one edge or both than is given, and one just inside the true gap may be missed."]}, "run_times": {"this_property": ["Our DFT code, r²SCAN single point (36 atoms, 25 k-points): 10 s on 4 vCPUs (AMD EPYC).", "Our DFT code, HSE06 single point with band energies (36 atoms, 16 k-points, bands at 1 k-point): 66 s on 16 vCPUs (AMD EPYC).", "Our DFT code, r²SCAN single point with band energies (36 atoms, 4×4×4 k-mesh, bands at 4 k-points): 8 s on 16 vCPUs (AMD EPYC).", "Our DFT code, r²SCAN DFPT Γ-point phonons, permittivity and Born charges with their ground state (36 atoms, 25 k-points, further k-points of its own for the field's response): 82 s on 16 vCPUs (AMD EPYC).", "pydefect, finite-size charge corrections, 16 runs: 2 to 3 s each on 4 vCPUs (AMD EPYC), summing to 45 s.", "Its runs, timed or not, include those on the perfect crystal, and the semilocal search for the defect's structures."]}}